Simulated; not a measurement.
{"formula": "BaSi2O2N2", "space_group": "Cmc2_1", "property": "dielectric response", "method": {"name": "r²SCAN perturbation theory, at 0 K", "program": "dft", "known_error": "In our tests against measurements, in r²SCAN, electronic permittivities of main-group and closed-shell compounds were typically 4% too high (65 crystals), and static ones under 20 were 4% off (85, mostly measured at room temperature)."}, "notes": ["The indices and the reflectance, at normal incidence, hold well below the gap and above the vibrations, and the polarisability is by Clausius and Mossotti's relation. A single permittivity is a mean over directions, and the single index and the reflectance follow from the mean electronic permittivity. The principal indices are listed lowest first, and the birefringence is their spread.", "Tensors have x along a and y in the plane of a and b, and a Born tensor is that of the atom at its site's listed position, with a row for each direction of the field.", "The listed frequencies are harmonic, at Γ and transverse, with each degenerate set given once. Stability away from Γ wasn't calculated.", "The static permittivity is for a cell that keeps its shape, so it leaves out any part from a piezoelectric strain.", "The remaining notes are on the crystal's structure and ground state.", "The gap in r²SCAN is typically 20 to 30% too narrow, by our tests."], "caution": "Some of these results are doubtful; see the notes after them.", "structure": {"cell": {"a": 14.407, "b": 5.333, "c": 4.834}, "sites": [["Ba", "4a", 0, 0.2442, 0], ["Si", "8b", 0.1999, 0.3386, 0.4469], ["O", "8b", 0.0932, 0.2618, 0.5014], ["N", "8b", 0.2207, 0.3676, 0.0927]], "relaxed_in": "r²SCAN", "starting_structure": "a calculated one from the Alexandria database"}, "values": {"static_permittivity": 19.2, "electronic_permittivity": 3.59, "ionic_permittivity": 15.6, "refractive_index": 1.89, "principal_refractive_indices": [1.876, 1.882, 1.925], "birefringence": 0.049, "reflectance_below_the_gap": 0.096, "electronic_polarisability_Å3_per_formula_unit": 10.3, "static_permittivity_tensor": [[9.98, 0, 0], [0, 36.2, 0], [0, 0, 11.5]], "electronic_permittivity_tensor": [[3.52, 0, 0], [0, 3.54, 0], [0, 0, 3.71]], "born_charges_e": [{"site": "Ba", "mean": 2.8, "tensor": [[2.91, 0, 0], [0, 2.53, 0], [0, 0.01, 2.97]]}, {"site": "Si", "mean": 3.16, "tensor": [[2.99, -0.08, 0.05], [-0.24, 3.15, -0.05], [0.09, 0, 3.32]]}, {"site": "O", "mean": -2.12, "tensor": [[-2.55, -0.21, 0.13], [-0.19, -1.79, 0.05], [0.09, 0, -2.01]]}, {"site": "N", "mean": -2.44, "tensor": [[-1.9, 0.43, 0.28], [0.57, -2.63, 0.12], [0.25, 0.18, -2.8]]}], "infrared_active_frequencies_cm-1": [45, 111, 114, 129, 145, 186, 197, 254, 256, 282, 300, 378, 385, 415, 494, 503, 557, 628, 694, 843, 879, 888, 906, 915, 918, 962, 989, 1025], "permittivity_that_each_adds": [9.73, 1.25, 0.0, 0.0, 1.71, 0.37, 0.0, 0.38, 0.0, 0.03, 0.02, 0.27, 0.4, 0.04, 0.13, 0.08, 0.03, 0.03, 0.0, 0.38, 0.0, 0.34, 0.04, 0.02, 0.23, 0.0, 0.11, 0.01], "other_optical_frequencies_cm-1": [49, 215, 233, 345, 426, 446, 477, 623, 886, 908, 968], "highest_polar_longitudinal_frequency_cm-1": 1087}, "ground_state": {"method": "r²SCAN", "program": "dft", "energy_above_hull_meV_per_atom": 0, "magnetic_order": "none"}, "notes_on_the_results": {"notes": ["Of the 15.6 that the ions add to the mean permittivity, 9.73 comes from the vibration at 45 cm⁻¹ (kinetic energy 46% Ba, 25% Si, 17% O and 12% N), 1.71 from that at 145 cm⁻¹ (45% Ba, 21% N, 20% Si and 14% O) and 1.25 from that at 111 cm⁻¹ (45% Ba, 31% Si and 17% N). The polar vibrations' mean frequency, weighted by what each adds and taken over inverse squares, is 56 cm⁻¹.", "The lowest optical vibration's kinetic energy is 46% Ba, 25% Si, 17% O and 12% N, and the highest one's 61% O and 38% Si.", "The stiffness against its softest strain is too small, or too uncertain, to tell whether the structure is mechanically stable."]}, "run_times": {"this_property": ["r²SCAN DFPT Γ-point phonons, permittivity and Born charges with their ground state (14 atoms, 75 k-points, further k-points of its own for the field's response): 26 s on 16 vCPUs (AMD EPYC)."]}}